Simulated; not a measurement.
{"formula": "Cs5TlBr6", "space_group": "C2/m", "property": "effective masses", "method": {"name": "r²SCAN+rVV10 without spin–orbit coupling or phonons, as the bare bands' conductivity masses, averaged over each edge's carriers at 300 K", "program": "The DFT code and BoltzTraP2 26.3.1"}, "notes": ["A carrier's mass is the harmonic mean over directions.", "The distance to the next band is the least at one k-point, among the states within 0.1 eV of the edge.", "Spin–orbit coupling on its heavy atoms can change the masses markedly.", "Values are capped at 50 mₑ. A heavier mass is only rough, and the interpolation's noise can make it far too light.", "Coordinates of k are in the reciprocal axes of the conventional cell.", "The remaining notes are on the crystal's structure and ground state.", "Without spin–orbit coupling, the gap in r²SCAN+rVV10 of a halide of Tl or Pb is typically about 10% too narrow.", "With spin–orbit coupling a gap in r²SCAN+rVV10 is usually too narrow, so it needn't be nearer the real one than the gap without."], "caution": "Some of these results are doubtful; see the notes after them.", "values": {"electron_mass_mₑ": 2.0, "electron_masses_by_direction_mₑ": {"at 5° from a": 1.5, "along b": 1.6, "at 5° from the normal to the ab plane": 4.6}, "electron_density_of_states_mass_mₑ": 2.4, "effective_density_of_conduction_states_at_300_K_per_cm3": 9.1e+19, "conduction_bottom_at": "zone-boundary point k = (0, 0, 0.5)", "distance_to_the_next_conduction_band_eV": 0.2, "hole_mass_mₑ": 7.3, "hole_masses_by_direction_mₑ": {"along [10−1]": 3.1, "along [101]": 14, "along b": "over 50"}, "hole_density_of_states_mass_mₑ": 9.8, "effective_density_of_valence_states_at_300_K_per_cm3": 7.7e+20, "valence_top_at": "zone-boundary point k = (0, 0, 0.5)", "distance_to_the_next_valence_band_eV": 0.49}, "structure": {"cell": {"a": 8.716, "b": 15.089, "c": 8.706, "beta": 109.54}, "sites": [["Cs", "2a", 0, 0, 0], ["Cs", "4g", 0, 0.3295, 0], ["Cs", "4h", 0, 0.1654, 0.5], ["Tl", "2d", 0, 0.5, 0.5], ["Br", "4i", 0.2645, 0, 0.744], ["Br", "8j", 0.2384, 0.341, 0.7398]], "relaxed_in": "r²SCAN+rVV10", "starting_structure": "a calculated one from the Alexandria database"}, "ground_state": {"method": "r²SCAN+rVV10", "program": "dft", "energy_above_hull_meV_per_atom": 47, "magnetic_order": "none"}, "notes_on_the_results": {"notes": ["Holes, whose edge lies at the zone-boundary point k = (0, 0, 0.5): 3.11 mₑ along [10−1], 13.6 along [101] and 61 along b, with a harmonic mean of 7.29. Their density-of-states mass, with all bands and valleys, is 9.79 mₑ. At the edge's own wavevector, the next band lies 0.63 eV lower. Among the states within 0.1 eV of the edge, that vertical distance falls to about 0.49 eV."], "on_the_method": {"known_error": "We have no test on bands as narrow as its holes', whose masses depend strongly on the functional, and whose real carriers often hop as small polarons."}}, "run_times": {"this_property": ["r²SCAN+rVV10 single point with band energies, 5 runs (12 atoms, 3×3×3 k-mesh): from 5 s (bands at 39 k-points) to 46 s (bands at 320 k-points) on 16 vCPUs, summing to 2.2 min.", "BoltzTraP2, band interpolation and Boltzmann transport (12 atoms, 5 bands, 424 irreducible k-points): 3 s on 4 vCPUs (AMD EPYC).", "Together these used 36 vCPU-minutes."]}}